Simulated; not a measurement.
{"formula": "Bi2Pd3O8", "space_group": "C2/m", "property": "orbital make-up of the electronic states", "method": {"name": "r²SCAN, with Löwdin's projections of the states", "program": "our DFT code", "known_error": "In our tests on 61 crystals, our DFT code and VASP agreed within 0.05 eV on a centre and 1 point on a share nine times in ten, but another choice of orbitals often changes a share by 10 to 60% of itself, and typically moves a centre by 0.1 eV, or by 0.3 for an early metal's d and 0.7 for a metal's p."}, "notes": ["Our DFT code projects the states on free atoms' orbitals, made orthogonal by Löwdin's method, and our own script averages over energy, so counts and shares are approximate.", "A shell's centre is the mean energy of the middle 80% of its filled states, over all its element's atoms, and its marks are the means around their 10% and 90% points. Its count includes its share of the bonds, so a formally empty shell has one too.", "What a shell has below the lowest energy that is counted, as in the 2s bands of N, O and F, is left out, so its count can be short.", "Energies are from the valence-band top, and states are counted down to −12 eV, or −17 for Bi 6s. A shell may have gaps between its marks, so its centre is a mean and needn't be a level. Weight in a distant band can pull a mark far out, and the centre too.", "The shares of the highest filled and the lowest empty state are means over any states that are degenerate with them. Those within 0.3 eV can differ, since a flatter band nearby can outweigh that state.", "The rest of the states lies in shells that aren't named, such as most elements' outer s, or in no orbital, as between the atoms. Most metals' empty p shells aren't projected on, so their neighbours' counts and shares take in part of that weight.", "These states are calculated without spin–orbit coupling, which would split Bi 6p.", "The remaining notes are on the crystal's structure and ground state.", "r²SCAN can choose the wrong magnetic order, or give one to a crystal that really has none."], "caution": "The crystal's structure or ground state is in some doubt; see the notes after the results.", "values": {"filled_shells": {"Bi 6s": {"electrons_per_atom": 1.8, "centre_eV": -9.41, "lower_mark_eV": -11.2, "upper_mark_eV": -2.0}, "Bi 6p": {"electrons_per_atom": 1.3, "centre_eV": -4.8, "lower_mark_eV": -7.0, "upper_mark_eV": -1.8}, "Pd 4d": {"electrons_per_atom": 8.1, "centre_eV": -3.93, "lower_mark_eV": -6.8, "upper_mark_eV": -1.4}, "O 2p": {"electrons_per_atom": 4.9, "centre_eV": -4.12, "lower_mark_eV": -6.8, "upper_mark_eV": -1.5}}, "shares_within_0.3_eV_of_the_valence_band_top_percent": {"O 2p": 54, "Pd 4d": 35, "Bi 6s": 6, "Bi 6p": 1, "the rest": 4}, "shares_within_0.3_eV_of_the_conduction_band_bottom_percent": {"Pd 4d": 43, "O 2p": 32, "Bi 6p": 14, "Bi 6s": 1, "the rest": 10}, "shares_of_the_highest_filled_state_percent": {"O 2p": 59, "Pd 4d": 29, "Bi 6s": 8, "the rest": 4}, "shares_of_the_lowest_empty_state_percent": {"Pd 4d": 38, "O 2p": 27, "Bi 6p": 22, "the rest": 13}}, "structure": {"cell": {"a": 11.359, "b": 6.097, "c": 5.574, "beta": 111.67}, "sites": [["Bi", "4i", 0.2842, 0, 0.843], ["Pd", "2a", 0, 0, 0], ["Pd", "4h", 0, 0.2518, 0.5], ["O", "4i", 0.0965, 0, 0.4199], ["O", "4i", 0.4051, 0, 0.5766], ["O", "8j", 0.1201, 0.2318, 0.8714]], "relaxed_in": "r²SCAN", "starting_structure": "a calculated one from the Alexandria database"}, "ground_state": {"method": "r²SCAN", "program": "our DFT code", "energy_above_hull_meV_per_atom": 110, "magnetic_order": "antiferromagnetic"}, "notes_on_the_results": {"notes": ["The remaining notes are on the crystal's structure and ground state.", "The ground state's band edges weren't searched for again with spin–orbit coupling, so its gap with that may be too wide.", "Without a U, the gap in r²SCAN of a compound with moments on an open d shell can be several times too narrow."]}, "run_times": {"this_property": ["Our DFT code, r²SCAN single point with density of states (26 atoms, 90 k-points, 540-point k-mesh for the density of states, spin-polarised): 2.4 min on 16 vCPUs (AMD EPYC)."]}}